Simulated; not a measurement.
{"formula": "Cs2LiCr(CN)6", "space_group": "P2_1/c", "property": "relaxed structure and formation energy", "method": {"name": "r²SCAN", "program": "dft", "known_error": "On compounds other than oxides and halides in our tests, it missed measured formation enthalpies by 0.06 eV per atom and volumes by 1.6% on average."}, "notes": ["The hull is built from a list of measured and predicted phases of these elements, in the same method. Most of those were relaxed by a learned potential and then loosely by DFT, which in a few left the potential's cell as it was.", "In our tests the cohesive energies of 22 transition metals missed by 0.4 eV per atom on average, and a compound carries its elements' errors in proportion.", "A label such as C1 counts that element's sites, in the structure's order.", "r²SCAN can choose the wrong magnetic order, or give one to a crystal that really has none."], "caution": "Some of these results are doubtful; see the notes after them.", "values": {"formation_energy_eV_per_atom": -0.25, "energy_above_hull_meV_per_atom": 160, "cohesive_energy_eV_per_atom": 5.3, "band_gap_eV": 2.89, "gap_is_direct": false, "least_direct_gap_eV": 2.97, "density_g_per_cm3": 2.61, "volume_Å3_per_atom": 19.15, "magnetic_order": "antiferromagnetic", "kind_of_order_is_decided_in_this_method": true, "net_moment_μB_per_formula_unit": 0.0, "dimensions_of_bonding": 3, "is_polar": false, "nearest_neighbours_Å": {"C–N": 1.16, "Cr–C": 2.04, "Li–N": 2.21, "Cs–N": 3.39}, "neighbours": {"Cs": "8 N at 3.39 to 3.77 Å and 9 C at 3.60 to 4.01 Å [2 more N at 4.11 to 4.17 Å]", "Li": "6 N (2 at 2.21 and 4 at 2.23 Å) [LiN₆ octahedron]", "Cr": "6 C (4 at 2.04 and 2 at 2.05 Å) [CrC₆ octahedron]", "C1, C2 and C3": "1 N at 1.16 Å, 1 Cr at 2.04 to 2.05 Å (N–C–Cr 179 to 180°) and 3 Cs at 3.60 to 4.01 Å", "N1 and N3": "1 C at 1.16 Å, 1 Li at 2.23 Å and 3 Cs at 3.39 to 3.77 Å", "N2": "1 C at 1.16 Å, 1 Li at 2.21 Å and 2 Cs at 3.49 and 3.56 Å"}, "lowest_mixture_of_other_formulas": [{"formula": "CsC2N3", "space_group": "P1", "share_of_atoms": 0.375, "formation_energy_eV_per_atom": -0.25, "structure_is_from": "our own calculations"}, {"formula": "C", "share_of_atoms": 0.188}, {"formula": "Cs2CN2", "space_group": "C2/m", "share_of_atoms": 0.156, "formation_energy_eV_per_atom": -0.566, "structure_is_from": "the Materials Project"}, {"formula": "Li2CN2", "space_group": "I4/mmm", "share_of_atoms": 0.156, "formation_energy_eV_per_atom": -0.765, "structure_is_from": "the Materials Project"}, {"formula": "CrN", "space_group": "Fm-3m", "share_of_atoms": 0.125, "formation_energy_eV_per_atom": -0.862, "structure_is_from": "the Materials Project"}], "energy_above_that_mixture_meV_per_atom": 160}, "measured": ["Measured at an unlisted temperature: a = 7.600 Å, b = 7.600 Å, c = 13.188 Å and β = 125.19° (Ryan and Swanson, Physical Review B 13, 5320, 1976; COD 1542241). The relaxed volume is 1.6% smaller. In the measured cell, the relaxed fractional coordinates put every atom within 0.36 Å of its measured place.", "Measured: volume 19.45 Å³/atom (diffraction)."], "structure": {"cell": {"a": 7.513, "b": 7.615, "c": 13.043, "beta": 124.81}, "sites": [["Cs", "4e", 0.2409, 0.0333, 0.7496], ["Li", "2a", 0, 0, 0], ["Cr", "2d", 0.5, 0, 0.5], ["C", "4e", 0.2708, 0.1653, 0.4839], ["C", "4e", 0.344, 0.0033, 0.3104], ["C", "4e", 0.3169, 0.7116, -0.0175], ["N", "4e", 0.1412, 0.2402, 0.9751], ["N", "4e", 0.2534, 0.007, 0.2025], ["N", "4e", 0.211, 0.6686, 0.4712]], "relaxed_in": "r²SCAN", "before_relaxation": {"source": "a measured one from the Crystallography Open Database", "space_group": "P2_1/c", "cell": {"a": 7.6, "b": 7.6, "c": 13.188, "beta": 125.19}, "sites": [["Cs", "4e", 0.2501, 0.0085, 0.7501], ["Li", "2a", 0, 0, 0], ["Cr", "2d", 0.5, 0, 0.5], ["C", "4e", 0.284, 0.163, 0.496], ["C", "4e", 0.3065, 0, 0.3095], ["C", "4e", 0.327, 0.707, 0.002], ["N", "4e", 0.174, 0.235, 0.999], ["N", "4e", 0.2063, 0.004, 0.2023], ["N", "4e", 0.236, 0.67, 0.5]]}}, "notes_on_the_results": {"notes": ["DFT reaches this structure both by itself and after a learned potential has taken the relaxation's first steps. No distortion of lower symmetry was looked for, except any that an order of spins or orbitals brings, so the crystal may be unstable against one.", "The formation energy is relative to bcc Cs, bcc Li, antiferromagnetic bcc Cr, graphite and N₂ molecules.", "Another structure of this formula, one from the Materials Project in space group P4/mnc, lies 1 meV per atom above the crystal, which counts as a tie, and has nearly the same volume.", "The spins lie 7.5 Å or more apart and hardly couple, so they would be paramagnetic at all but the lowest temperatures.", "The band gap is indirect, from the zone-boundary point k = (0.5, 0.5, 0) to Γ. The least direct gap lies at the zone-boundary point k = (0, 0, 0.5). Here k is in the reciprocal axes of the conventional cell.", "Without a U, the gap in r²SCAN of a compound with moments on an open d shell can be several times too narrow."]}, "run_times": {"relaxation_and_ground_state": ["The learned potential PET-OMat, first guess at the structure, which DFT may not use (32 atoms): 18 s on 4 vCPUs (AMD EPYC).", "r²SCAN single point, 13 runs (spin-polarised): from 15 s (32 atoms, 18 k-points, light settings) to 76 s (32 atoms, 72 k-points) on 16 vCPUs, summing to 8.0 min.", "r²SCAN single point (32 atoms, 18 k-points, light settings): 20 s on 4 vCPUs (Intel Xeon).", "r²SCAN relaxation, 3 runs (32 atoms, spin-polarised): from 74 s (12 k-points, 7 steps) to 9.4 min (18 k-points, 29 steps) on 16 vCPUs, summing to 15 min.", "r²SCAN single point with band energies, 2 runs (32 atoms, 72 k-points, spin-polarised): 92 s (bands at 51 k-points) and 2.1 min (bands at 79 k-points) on 16 vCPUs (Intel Xeon).", "Together these used 7.2 vCPU-hours."]}}